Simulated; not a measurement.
{"formula": "Rb3MgCd2Cl9", "space_group": "P-3m1", "property": "orbital make-up of the electronic states", "method": {"name": "r²SCAN+rVV10, with Löwdin's projections of the states", "program": "our DFT code", "known_error": "In our tests on 61 crystals, our DFT code and VASP agreed within 0.05 eV on a centre and 1 point on a share nine times in ten, but another choice of orbitals often changes a share by 10 to 60% of itself, and typically moves a centre by 0.1 eV, or by 0.3 for an early metal's d and 0.7 for a metal's p."}, "notes": ["Our DFT code projects the states on free atoms' orbitals, made orthogonal by Löwdin's method, and our own script averages over energy, so counts and shares are approximate.", "A shell's centre is the mean energy of the middle 80% of its filled states, over all its element's atoms, and its marks are the means around their 10% and 90% points. Its count includes its share of the bonds, so a formally empty shell has one too.", "In our tests against measurement (in arXiv:1505.05245 and arXiv:2007.11150), r²SCAN put the d states of Zn and Cd 1.6 to 3.2 eV too high.", "Energies are from the valence-band top, and states are counted down to −17 eV. A shell may have gaps between its marks, so its centre is a mean and needn't be a level. Weight in a distant band can pull a mark far out, and the centre too.", "The shares of the highest filled and the lowest empty state are means over any states that are degenerate with them. Those within 0.3 eV can differ, since a flatter band nearby can outweigh that state.", "These states are calculated without spin–orbit coupling, which would split Rb 4p.", "The remaining notes are on the crystal's structure and ground state.", "The gap of a halide in r²SCAN+rVV10 is typically 25 to 35% too narrow, by our tests."], "caution": "Some of these results are doubtful; see the notes after them.", "structure": {"cell": {"a": 7.222, "c": 8.851}, "sites": [["Rb", "1a", 0, 0, 0], ["Rb", "2d", "1/3", "2/3", 0.3315], ["Mg", "1b", 0, 0, 0.5], ["Cd", "2d", "1/3", "2/3", 0.8265], ["Cl", "3e", 0.5, 0, 0], ["Cl", "6i", 0.1624, 0.8376, 0.6613]], "relaxed_in": "r²SCAN+rVV10", "starting_structure": "a calculated one from the Alexandria database"}, "values": {"filled_shells": {"Rb 4p": {"electrons_per_atom": 6.0, "centre_eV": -8.56, "lower_mark_eV": -8.6, "upper_mark_eV": -8.5}, "Cd 4d": {"electrons_per_atom": 10.0, "centre_eV": -6.55, "lower_mark_eV": -6.9, "upper_mark_eV": -5.9}, "Cl 3p": {"electrons_per_atom": 5.7, "centre_eV": -1.19, "lower_mark_eV": -3.1, "upper_mark_eV": -0.3}}, "shares_within_0.3_eV_of_the_valence_band_top_percent": {"Cl 3p": 97, "Cd 4d": 3, "the rest": 1}, "shares_within_0.3_eV_of_the_conduction_band_bottom_percent": {"Cl 3p": 6, "the rest": 94}, "shares_of_the_highest_filled_state_percent": {"Cl 3p": 100}, "shares_of_the_lowest_empty_state_percent": {"Cl 3p": 3, "the rest": 97}}, "ground_state": {"method": "r²SCAN+rVV10", "program": "our DFT code", "energy_above_hull_meV_per_atom": 18, "magnetic_order": "none"}, "notes_on_the_results": {"notes": ["The highest energy at which Rb 4p holds most of the states is −8.53 eV, and the next band begins 1.55 eV above that.", "The rest of the states lies in shells that aren't named, such as most elements' outer s, or in no orbital, as between the atoms. At the conduction-band bottom it is so large that the named shells are a poor description. Most metals' empty p shells aren't projected on, so their neighbours' counts and shares take in part of that weight."]}, "run_times": {"this_property": ["Our DFT code, r²SCAN+rVV10 single point with density of states (15 atoms, 48 k-points, 567-point k-mesh for the density of states): 11 s on 16 vCPUs (AMD EPYC)."]}}